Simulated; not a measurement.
{"formula": "Y3Rh9In3Si2", "space_group": "P-62m", "property": "optical response and colour of a metal", "method": {"name": "r²SCAN", "program": "dft", "known_error": "In our tests on 21 metals, its reflectance near 633 nm missed the measured one by 4 percentage points in the median, but by 19 to 28 in copper, TiN and AuAl₂, and in an earlier test by 38 in VN."}, "notes": ["The spectrum is that of independent particles, without local fields or spin–orbit coupling. The free electrons' damping isn't calculated, but taken as 0.1 eV. The transitions between bands are smeared by 0.1 eV, and their lifetimes, which would smooth peaks and dips, are left out.", "A reflectance is a flat surface's at normal incidence, and the colour is that of its mirror reflection in daylight. They and ε are means over polarisations. The film is free-standing and has that mean ε, and the sunlight is AM1.5G. The sphere is far smaller than the wavelength, and a value for a range is a mean over photon energy.", "The lowest plasmon is taken as the first energy at which ε₁ rises through zero with an ε₂ under 2, or under 5 if that zero is sharp. The strongest peak of energy loss can lie far higher. Over 8 eV ε₁ often grazes zero, so the plasmon can be many eV wide, and another zero could have counted. Its energy hasn't been tested against measurement."], "values": {"unscreened_plasma_energy_of_free_electrons_eV": 3.08, "least_unscreened_plasma_energy_over_polarisations_eV": 2.39, "polarisation_of_plasmon_and_onset": "along c", "lowest_plasmon_eV": 12.87, "interband_onset_eV": null, "reflectance_percent": {"450 nm": 49, "550 nm": 54, "633 nm": 58, "650 nm": 58}, "permittivity_at_633_nm": {"ε1": -3.5, "ε2": 20}, "interband_ε2": {"0.5 eV": 51, "0.75 eV": 44, "1 eV": 35, "1.25 eV": 32, "1.5 eV": 27, "2 eV": 19, "3 eV": 11, "5 eV": 9.1}, "plasmonic_quality_−ε1/ε2_at_633_nm": 0.17, "colour_CIELAB": {"L*": 78, "a*": 1, "b*": 5, "C*": 5}, "sunlight_absorbed_by_an_opaque_piece_percent": 43, "daylight_through_a_10_nm_film_percent": 26, "width_of_hyperbolic_range_eV": 0.0, "absorption_of_a_small_sphere_in_water_um2_per_um3": {"400 to 700 nm": 17, "700 to 1350 nm": 4.9}, "mean_interband_ε2_from_800_to_2500_nm": 36}, "structure": {"cell": {"a": 9.805, "c": 3.449}, "sites": [["Y", "3f", 0.3976, 0, 0], ["Rh", "3g", 0.167, 0, 0.5], ["Rh", "6k", 0.1849, 0.7009, 0.5], ["In", "3f", 0.7599, 0, 0], ["Si", "2c", "1/3", "2/3", 0]], "relaxed_in": "r²SCAN", "starting_structure": "a guess, made by putting other elements into another crystal's structure, and relaxing or resizing it with learned potentials"}, "ground_state": {"method": "r²SCAN", "program": "dft", "energy_above_hull_meV_per_atom": 0, "magnetic_order": "none"}, "notes_on_the_results": {"notes": ["The free electrons' plasma energy is 3.08 eV (2.4 across c and 4.1 along c). The plasmon is given for light polarised along c, where the crystal conducts best. That polarisation's ε₁ first rises through zero at 3.53 eV, but with an ε₂ of 9.3 that is too damped to count as a plasmon. The lowest zero that is sharp, or has little loss, is the plasmon at 12.87 eV.", "For light polarised along c, the ε₂ of the transitions between bands is already over 1 at 0.3 eV, the lowest energy that is looked at, so no onset is given. A clear window, in which it stays under 1 just above the plasmon, is looked for only where the plasmon lies under 5 eV.", "At 633 nm, by axis, ε is 0.52 + 20i across c and −12 + 21i along c. Depending on the polarisation, it reflects 53% across c and 67% along c, a contrast of 14 points.", "The absorption of a small sphere of it in water has no strong, clear peak between 0.5 and 5 eV, but rises to 48 μm² per μm³ by 5 eV. The sphere's plasmon needs ε₁ near −3.5 and a small ε₂.", "From 0.63 eV to 2.25 eV, ε₁ is negative for one polarisation and positive for another, and that is the widest of several such stretches. But to count as hyperbolic it has to be larger in size than ε₂ in both, and no such range is 0.05 eV wide. Within that stretch it comes nearest at 0.80 eV, where ε is 6.4 + 39i across c and −12 + 57i along c."]}, "run_times": {"this_property": ["r²SCAN single point with independent-particle optics (17 atoms, 325 k-points, 264 bands, k·p interpolation between the k-points): 4.0 min on 4 vCPUs (AMD EPYC)."]}}